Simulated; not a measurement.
{"formula": "GaAl3Sb4", "space_group": "P-43m", "property": "point defect", "of": {"defect": "Si on Al's site"}, "method": {"name": "r²SCAN+rVV10 supercell at one k-point, searched from several starting structures in PBEsol, corrected for its size, and set against HSE06's band edges", "program": "VASP 6.6.1, with our DFT code for the band edges and the permittivity, and pydefect 0.10.1 for the correction", "known_error": "Twenty donors' levels were 0.15 eV from measured ones on average, but the seven deeper than 0.1 eV were 0.4 off and the worst 1.4; formation energies were 0.5 eV off for Schottky and Frenkel pairs, nearly all in halides, and a like calculation of neutral oxygen vacancies was 0.8 eV off."}, "notes": ["Charges from +1 to −3 were calculated, in a supercell of 48 atoms whose images lie 10.6 Å apart. There, at one mean-value k-point, away from Γ, VASP relaxed 15 defect structures with PBEsol, and then, with r²SCAN+rVV10, the best at each charge that the defect held. A relaxation stops, often at its first step in the second functional, once it is predicted to gain under 4 meV more in the first or 8 meV in the second, and that gain is counted. One that runs out of steps may have up to 50 meV left. The size correction (after Kumagai and Oba) uses a static permittivity of 12.5.", "A DX centre isn't ruled out, since the search has missed that deep state of charge −1 in other such donors. Only the nearest neighbours are listed, so longer bonds may be left out.", "The remaining notes are on the crystal's structure and ground state.", "Without spin–orbit coupling, a narrow gap in r²SCAN+rVV10 of a compound of Sb, Te, Hg or Tl can be too wide as well as too narrow.", "With spin–orbit coupling a gap in r²SCAN+rVV10 is usually too narrow, so it needn't be nearer the real one than the gap without."], "caution": "Some of these results are doubtful; see the notes after them.", "values": {"host_band_gap_eV": 1.12, "stable_charges": [1, 0], "transition_levels": [{"charges": "+1/0", "above_valence_band_eV": 1.11, "below_conduction_band_eV": 0.01, "kind": "shallow donor"}], "formation_energy_with_fermi_level_at_valence_band_top_eV": {"+1": 0.06, "0": 1.17, "-1": 2.94}, "formation_energy_with_fermi_level_in_mid_gap_eV": 0.62, "growth_for_these_energies": {"favours_the_defect": "most", "chemical_potentials_from_elements_at_0_K_eV": {"Si": 0.0, "Al": -0.47}, "in_equilibrium_with": ["elemental Sb", "elemental Si", "solid GaSb from the Materials Project"]}}, "structure": {"cell": {"a": 6.146}, "sites": [["Ga", "1a", 0, 0, 0], ["Al", "3c", 0, 0.5, 0.5], ["Sb", "4e", 0.2494, 0.2494, 0.2494]], "relaxed_in": "r²SCAN+rVV10", "starting_structure": "an ordered model of a disordered alloy, made by putting other elements into a structure from the Materials Project or the Crystallography Open Database and relaxing it with the learned potential PET-OMat"}, "ground_state": {"method": "r²SCAN+rVV10", "program": "our DFT code", "energy_above_hull_meV_per_atom": 2, "magnetic_order": "none"}, "notes_on_the_results": {"notes": ["Aligned by the mean electrostatic potential, HSE06's valence-band top lies 0.19 eV below r²SCAN+rVV10's, and its conduction-band bottom 0.18 eV above r²SCAN+rVV10's, whose gap is 0.75 eV with the supercell's settings. These values leave out spin–orbit coupling, which narrows the ground state's gap by 0.21 eV. Unless it is said below, a deep level stays put while those edges move, so its depth changes by that edge's shift.", "The level (+1/0) is shallow: no deeper state of its electron was found by a search that began in PBEsol, and a hydrogen-like model with a calculated band mass of 0.14 free-electron masses binds it by roughly 0.012 eV. No negative state was found to be stable in the gap (though the crossing (+1/−1) lies only 0.32 eV inside the conduction band).", "At a charge of +1, it has 4 Sb at 2.62 Å, where Al had 4 Sb at 2.66 Å.", "At a charge of −1 it or the atoms near it can rearrange, but the best such structure that was found misses being stable by 0.65 eV where it comes nearest: it has 3 Sb at 2.64 Å and 2 Al at 3.03 to 3.07 Å, where Al had 4 Sb at 2.66 Å, and lies 1.7 Å off the site.", "These energies put the crystal 2 meV per atom above its competing phases of other formulas, which is within the functional's error, so it is taken as level with them, which narrows the chemical potentials' range or fixes them.", "With the Fermi level at the valence-band top, the formation energy is 4.91 eV at a charge of −2 and 7.09 eV at −3. By these runs those charges are never stable, and in a larger cell the defect may not keep them."]}, "run_times": {"this_property": ["Our DFT code, r²SCAN single point, 2 runs (8 atoms): 5 s (54 k-points) and 8 s (256 k-points) on 4 vCPUs (AMD EPYC).", "Our DFT code, r²SCAN single point with band energies, 3 runs (8 atoms, 5×5×5 k-mesh): from 6 s (bands at 4 k-points) to 11 s (bands at 36 k-points) on 4 vCPUs (AMD EPYC), summing to 23 s.", "Our DFT code, HSE06 single point (8 atoms, 54 k-points): 17 s on 16 vCPUs (AMD EPYC).", "Our DFT code, r²SCAN DFPT Γ-point phonons, permittivity and Born charges with their ground state (8 atoms, 5×5×5 k-mesh, 7×7×7 k-mesh for the density and further k-points of its own for the field's response): 27 s on 16 vCPUs (AMD EPYC).", "pydefect, finite-size charge corrections, 16 runs: 2 to 3 s each on 4 vCPUs (AMD EPYC), summing to 41 s.", "Its runs, timed or not, include those on the perfect crystal, and any on an element, but not those behind its hull of competing phases."]}}